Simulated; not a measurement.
{"formula": "PbCuCo2F8", "space_group": "Cmmm", "property": "relaxed structure and formation energy", "method": {"name": "r²SCAN+U (U = 2.3 eV on Co)", "program": "dft", "known_error": "On oxides and halides with a U in our tests, it missed measured formation enthalpies by 0.03 eV per atom and volumes by 1% on average. Its competing phases and elements may have used any of our builds. Put on one zero, their energies agreed within 0.13 meV per atom in nine of ten, but about one magnetic run in fifty ended in another state."}, "notes": ["A learned potential took the relaxation's first steps, and DFT finished it. No distortion of lower symmetry was looked for, except any that an order of spins or orbitals brings, so the crystal may be unstable against one.", "The values with spin–orbit coupling rest on a further run, with no atom moved and the spins started along c. All the others leave it out. In our tests on four compounds of Pb, formation energies lay 0.12 eV per atom below measured enthalpies on average without the coupling, and 0.03 below with it.", "The hull is built from a list of measured and predicted phases of these elements, in the same method. Most of those were relaxed by a learned potential and then loosely by DFT, which in a few left the potential's cell as it was.", "The energies of the metals with a U, and of O₂, F₂ and Cl₂, each have a shift that is fitted to measured formation enthalpies.", "In our tests on fluorides of Cr and Co, the method favoured the metal's higher valence by about 0.2 eV per metal atom, which bears on the energy above the hull.", "A label such as F1 counts that element's sites, in the structure's order.", "The formation energy is relative to fcc Pb, fcc Cu, Co's fitted energy and F₂'s fitted energy.", "Our list of phases has no other structure of this formula, so none was compared.", "Its gap is called direct or indirect in the zone of the magnetic cell, which is twice as large as the crystal's primitive cell and folds its bands.", "r²SCAN+U can choose the wrong magnetic order, or give one to a crystal that really has none."], "caution": "Some of these results are doubtful; see the notes after them.", "values": {"formation_energy_eV_per_atom": -2.207, "energy_above_hull_meV_per_atom": 85, "band_gap_eV": 1.22, "gap_is_direct": true, "least_direct_gap_eV": 1.22, "density_g_per_cm3": 5.48, "volume_Å3_per_atom": 13.66, "magnetic_order": "antiferromagnetic", "kind_of_order_is_decided_in_this_method": true, "net_moment_μB_per_formula_unit": 0.0, "formation_energy_with_spin_orbit_eV_per_atom": -2.176, "band_gap_with_spin_orbit_eV": 1.21, "dimensions_of_bonding": 3, "is_polar": false, "nearest_neighbours_Å": {"Cu–F": 1.94, "Co–F": 2.04, "Pb–F": 2.4}, "neighbours": {"Pb": "6 F (4 at 2.40 and 2 at 2.42 Å) [PbF₆ octahedron, angles 71 to 109°]", "Cu": "6 F (4 at 1.94 and 2 at 2.29 Å) [CuF₆ octahedron, uneven bonds]", "Co": "6 F (4 at 2.04 and 2 at 2.14 Å) [CoF₆ octahedron, angles 68 to 105°]", "F1": "2 Co at 2.14 Å (112° apart) and 1 Pb at 2.42 Å", "F2": "2 Co at 2.04 Å (99° apart) and 1 Cu at 2.29 Å", "F3": "1 Cu at 1.94 Å, 1 Co at 2.04 Å (Cu–F–Co 141°) and 1 Pb at 2.40 Å"}, "shortest_distances_of_other_pairs_Å": {"Co–Co": 3.09, "Pb–Cu": 3.32, "Cu–Co": 3.75, "Pb–Co": 3.85}, "lowest_mixture_of_other_formulas": [{"formula": "CoF2", "space_group": "P4_2/mnm", "share_of_atoms": 0.5, "formation_energy_eV_per_atom": -2.363, "structure_is_from": "the Materials Project"}, {"formula": "Pb2CuF6", "space_group": "P2_1/c", "share_of_atoms": 0.375, "formation_energy_eV_per_atom": -2.347, "structure_is_from": "our own calculations"}, {"formula": "CuF2", "space_group": "P2_1/c", "share_of_atoms": 0.125, "formation_energy_eV_per_atom": -1.847, "structure_is_from": "the Materials Project"}], "energy_above_that_mixture_meV_per_atom": 85}, "structure": {"cell": {"a": 6.828, "b": 7.238, "c": 6.633}, "sites": [["Pb", "2a", 0, 0, 0], ["Cu", "2d", 0, 0, 0.5], ["Co", "4l", 0, 0.5, 0.2669], ["F", "4i", 0, 0.3342, 0], ["F", "4j", 0, 0.317, 0.5], ["F", "8o", 0.2026, 0, 0.2949]], "relaxed_in": "r²SCAN+U (U = 2.3 eV on Co)", "before_relaxation": {"source": "a calculated one from the Alexandria database", "space_group": "Cmmm", "cell": {"a": 6.954, "b": 7.385, "c": 6.665}, "sites": [["Pb", "2a", 0, 0, 0], ["Cu", "2d", 0, 0, 0.5], ["Co", "4l", 0, 0.5, 0.2679], ["F", "4i", 0, 0.3338, 0], ["F", "4j", 0, 0.3192, 0.5], ["F", "8o", 0.2033, 0, 0.2921]]}}, "notes_on_the_results": {"notes": ["Through its 6 F, Pb shares edges with 2 Cu, and corners with 8 Co. Through its 6 F, Cu shares edges with 2 Pb, and corners with 8 Co. Through its 6 F, Co shares edges with 2 Co, and corners with 4 Pb and 4 Cu.", "Occupations of the d shells' natural orbitals, out of 1 for each spin, with U = 2.3 eV on Co: Co, majority 1.00 × 4, 0.99 and minority 1.00 × 2, 0.09, 0.08, 0.03.", "The electrons with a U may settle in several states, and this is the lowest that a search found in this cell.", "The crystal has moments on Cu, which has no U, and in our tests on such compounds the gap in r²SCAN+U was typically a third of HSE06's."]}, "run_times": {"relaxation_and_ground_state": ["The learned potential PET-OMat, first guess at the structure, which DFT may not use (12 atoms): 8 s on 4 vCPUs (AMD EPYC).", "r²SCAN+U single point, 24 runs: from 3 s (12 atoms, 32 k-points, light settings) to 16 s (12 atoms, 256 k-points, spin-polarised) on 4 vCPUs (AMD EPYC), summing to 3.3 min.", "r²SCAN+U single point, 2 runs (24 atoms, 128 k-points, spin-polarised): 20 to 32 s each on 16 vCPUs (Intel Xeon).", "r²SCAN+U search for the lowest filling of the orbitals, 2 runs (spin-polarised, light settings): 9 s (24 atoms, 12 k-points) and 78 s (12 atoms, 3×3×3 k-mesh) on 4 vCPUs (AMD EPYC).", "r²SCAN+U relaxation, 4 runs (spin-polarised): from 13 s (24 atoms, 36 k-points, 5 steps) to 16 s (12 atoms, 72 k-points, 5 steps) on 16 vCPUs (Intel Xeon), summing to 57 s.", "r²SCAN+U single point with band energies, 3 runs (24 atoms, 128 k-points, spin-polarised): from 21 s (bands at 17 k-points) to 39 s (bands at 57 k-points) on 16 vCPUs (Intel Xeon), summing to 82 s.", "r²SCAN+U single point with band energies (24 atoms, 16 k-points, bands at 9 k-points, spin-polarised): 16 s on 4 vCPUs (AMD EPYC).", "r²SCAN+U+SOC single point with band energies (24 atoms, 16 k-points, bands at 9 k-points): 26 s on 16 vCPUs (Intel Xeon).", "Together these used 78 vCPU-minutes."]}}